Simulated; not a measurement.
{"formula": "CsHf2Br9", "space_group": "P2/c", "property": "effective masses", "method": {"name": "r²SCAN+rVV10 without spin–orbit coupling or phonons, as the bare bands' conductivity masses, averaged over each edge's carriers at 300 K", "program": "The DFT code and BoltzTraP2 26.3.1"}, "notes": ["A carrier's mass is the harmonic mean over directions.", "The distance to the next band is the least at one k-point, among the states within 0.1 eV of the edge.", "Coordinates of k are in the reciprocal axes of the conventional cell.", "The remaining notes are on the crystal's structure and ground state.", "The gap of a halide in r²SCAN+rVV10 is typically 25 to 35% too narrow, by our tests."], "caution": "Some of these results are doubtful; see the notes after them.", "values": {"electron_mass_mₑ": 3.4, "electron_masses_by_direction_mₑ": {"at 12° from the normal to the bc plane": 2.0, "at 12° from c": 4.1, "along b": 7.5}, "electron_density_of_states_mass_mₑ": 3.7, "effective_density_of_conduction_states_at_300_K_per_cm3": 1.8e+20, "conduction_bottom_at": "zone-boundary point k = (0.5, 0, 0)", "distance_to_the_next_conduction_band_eV": 0.02, "hole_mass_mₑ": 4.3, "hole_masses_by_direction_mₑ": {"at 10° from [10−1]": 3.3, "along b": 3.7, "at 6° from [101]": 8.4}, "hole_density_of_states_mass_mₑ": 5.1, "effective_density_of_valence_states_at_300_K_per_cm3": 2.9e+20, "valence_top_at": "near k = (0, 0.4, 0)", "distance_to_the_next_valence_band_eV": 0.0}, "structure": {"cell": {"a": 9.946, "b": 6.662, "c": 12.976, "beta": 112.69}, "sites": [["Cs", "2e", 0, 0.0915, 0.25], ["Hf", "4g", 0.3244, 0.2477, 0.6314], ["Br", "2f", 0.5, 0.4505, 0.25], ["Br", "4g", 0.1058, 0.4015, 0.6535], ["Br", "4g", 0.2039, 0.0823, 0.0536], ["Br", "4g", 0.2961, 0.4075, 0.4506], ["Br", "4g", 0.4112, 0.0909, 0.8439]], "relaxed_in": "r²SCAN+rVV10", "starting_structure": "a calculated one from the Materials Project"}, "ground_state": {"method": "r²SCAN+rVV10", "program": "dft", "energy_above_hull_meV_per_atom": 0, "magnetic_order": "none"}, "notes_on_the_results": {"on_the_method": {"known_error": "We have no test on bands as narrow as its electrons' and holes', whose masses depend strongly on the functional, and whose real carriers often hop as small polarons."}}, "run_times": {"this_property": ["r²SCAN+rVV10 single point with band energies, 6 runs (24 atoms, 12 k-points): from 18 s (bands at 26 k-points) to 99 s (bands at 320 k-points) on 16 vCPUs (AMD EPYC), summing to 5.2 min.", "r²SCAN+rVV10 single point with band energies (24 atoms, 12 k-points, bands at 1 k-point): 25 s on 4 vCPUs (AMD EPYC).", "BoltzTraP2, band interpolation and Boltzmann transport (24 atoms, 20 bands, 481 irreducible k-points): 14 s on 4 vCPUs (Intel Xeon).", "Together these used 85 vCPU-minutes."]}}